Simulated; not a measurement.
{"fragment": "Rh(acac)(CO)2", "formula": "RhC7H7O4", "covered_by": "NH*, 14 in the cell, or 7.9 a nm²", "abbreviations": {"acac": "acetylacetonate, C5H7O2"}, "face": "Rh(211)", "about": "Part of a network of reactions for the thermal atomic layer deposition of Rh on itself. The slab was cut from the crystal at rev-vdW-DF2's lattice (a = 3.811 Å), and is 8.4 Å thick, with its lowest 50% of atoms held. It has (111) terraces three atoms wide, between (100) steps. In rev-vdW-DF2's tests of this slab with Cl, CO and an adatom, a finer k-mesh than the energies' moved an energy of adsorption by up to 0.02 eV (1.3%), a wider cell (where the site was the same) by 0.006 eV (0.4%), and more held layers by 0.03 eV (1.7%), where the percentages are of those energies' mean size. The clean slab has no moment in rev-vdW-DF2, but r²SCAN+rVV10 has a magnetic state that is 2 meV an atom lower, which isn't used.", "method": "Plane-wave PAW DFT in our DFT code. rev-vdW-DF2 made the structures and vibrations, from starts that learned potentials proposed, and r²SCAN+rVV10, optB88-vdW and RPBE are single points on those structures. optB88-vdW is close kin to rev-vdW-DF2, so their agreement shows little. RPBE has no dispersion, so it binds large fragments too weakly, to the slab and to each other. A star marks what is adsorbed. Energies are electronic, with no zero-point energy unless they say so. PET-MAD ran with D3 dispersion. The slab is Rh120, with its lowest 60 atoms held, in a cell of 1.78 nm² by 27.5 Å, with a dipole correction. Its k-mesh is 2×2 shifted for structures and 2×2 shifted for energies, which are extrapolated from a Gaussian smearing of 0.2 eV. Each energy had a search for lower electronic states. rev-vdW-DF2's also tested for a magnet, and the other methods have spin only where it found one. In a bond or a structure the slab's atoms are marked (s) and the layer's (l), and z is from the slab's highest atom under the layer alone. Atoms count as bonded within 1.22 times the sum of their covalent radii plus 0.1 Å, and hollows of different stacking aren't told apart. Wavenumbers are with the slab held still, so by the reduced mass the stretch of a bond to one of its atoms is too low, by up to about half where that atom is much the lighter. The layer is held still too, so the stretch of a heavy atom's bond to one of its light atoms can be several times too low. The layer's copies are spectators, and whatever the equation names is added to them. Every structure has that same count, which stay whole on the slab but are arranged anew, and its energy is taken against the layer alone, as its own search arranged it, which needn't be the lowest way. What is added can squeeze the spectators into the rest of a small cell, which can cost more than on a wide face at this coverage. Only a metal atom that is added, bare or in a complex, may bond to spectators, and not if one of its ligands is their like. Any other bond to one counts as another species, and so as another step. Whether such a layer would form, or last at a process's temperature, isn't tested here.", "the_layer_alone_in_rev-vdW-DF2": {"copies_by_their_bonds": {"N to 3 Rh": 10, "N to 4 Rh": 4}}, "known_errors": ["Against 9 binding energies of H, O and small molecules on Ru, Rh and Ir, derived from measurements, the mean absolute error was 0.33 eV (29% of the mean size) in rev-vdW-DF2, 0.49 (43%) in r²SCAN+rVV10, 0.33 (29%) in optB88-vdW and 0.29 (25%) in RPBE. In rev-vdW-DF2, all of them were too strong. RPBE's error is mostly that of NH₃ and two alkanes, which it binds too weakly or not at all. In rev-vdW-DF2, 7 differences between them of over 0.2 eV (0.61 on average) were 25% off, and 100% had the right sign. So rev-vdW-DF2 missed our pass mark (0.2 eV and 25%, with differences under 50% off and 85% right in sign). Trends between faces are barely tested. No measured case had a halogen, a precursor or a large ligand, or was on Mo or a compound.", "In all 26 whole reactions that were checked against tabulated enthalpies (of metal halides, carbonyls and RuO₄), all four methods put the way from the gaseous precursor to the film too far uphill, by a mean 1.6 to 1.9 eV a molecule (47% to 57% of the mean size). Their spread doesn't show this error, and how it's shared among the steps is unknown.", "That check is of clean faces. Among spectators only two values were checked, water's binding among O on Ru and CO's barrier to burning among O on Rh (with 0.44 of a layer, against the measured 0.5), and the mean absolute error was 0.18 eV (20% of the mean size) in rev-vdW-DF2, 0.33 (37%) in r²SCAN+rVV10, 0.18 (21%) in optB88-vdW and 0.27 (30%) in RPBE. These are too few for a pass.", "A lower arrangement may exist. A fragment that is no step's reactant has seldom had such a start.", "Of 161 random states and tops on covered faces, a search twice as long from another seed found one lower by over 0.1 eV for 29 (18%), by 1.12 eV at most, and only a higher one for 25. It found one for 1 of the 2 that had none.", "In 14 random cases with no spin in the narrower cells, VASP's r²SCAN+rVV10 gave the saddles' heights over their two ends within 0.008 eV of this program's on average (1.0% of their mean size), and 0.04 eV at worst."], "search": "The learned potential PET-MAD relaxed 56 starts, and then 32 changes to the lowest. The starts brought the free molecule down onto the layer or into a hole in it, or took its poses from the clean face, so a lower form may lie behind a barrier. Some were set aside, as two spectators came within bonding distance (4 starts). Another learned potential relaxed the lowest again. DFT relaxed 5 of the proposed structures.", "reaction": "Rh(acac)(CO)2(g) → Rh(acac)(CO)2*", "its_energy_eV": {"covered": {"rev-vdW-DF2": -1.83, "r²SCAN+rVV10": -2.25, "optB88-vdW": -2.06, "RPBE": 0.01, "range": "2.26 eV, 147% of their mean size (0.42 eV without RPBE)", "signs": "too near zero to tell"}, "clean": {"rev-vdW-DF2": -4.12, "r²SCAN+rVV10": -4.77, "optB88-vdW": -4.07, "RPBE": -1.68}}, "rise_from_the_clean_face_eV": {"rev-vdW-DF2": 2.29, "r²SCAN+rVV10": 2.51, "optB88-vdW": 2.02, "RPBE": 1.69, "range": "0.82 eV, 39% of their mean size (0.49 eV without RPBE)", "signs": "agree"}, "entrance": "PET-MAD pressed the molecule through the layer onto the slab and lifted it off in several ways, and DFT relaxed only the highest point of the lowest one or two, with the height of its centre held and springs that keep its bonds from stretching far, which can raise it. A point whose layer then moved by over 0.8 Å is passed over, so the easiest way in may be lower. It lay 2.8 Å from the slab, and at -0.77 eV against the free molecule in rev-vdW-DF2. So no clear barrier over the gas was seen, but the potential may hide one further in.", "in_rev-vdW-DF2": {"bonded": "Rh to 2 Rh; C to 1 Rh (×2)", "bonded_on_the_clean_face": "Rh to 5 Rh; C to 1 Rh (×4); O to 1 Rh", "bonds_to_the_slab_Å": {"Rh1–Rh(s)": [2.71, 2.71], "C16–Rh(s)": [2.01], "C18–Rh(s)": [2.02]}, "own_bonds_Å": {"C2–C6": 1.51, "Rh1–O7": 2.12, "C6–O7": 1.28, "C6–C8": 1.41, "C8–C10": 1.4, "C10–C11": 1.51, "Rh1–O15": 2.12, "C10–O15": 1.28, "Rh1–C16": 1.95, "C16–O17": 1.18, "Rh1–C18": 1.95, "C18–O19": 1.19}, "bader_charge_e": -0.56, "bader_charges_e": {"Rh1": 0.62, "C2": 0.0, "C6": 0.77, "O7": -1.12, "C8": -0.07, "C10": 0.74, "C11": 0.01, "O15": -1.12, "C16": 0.84, "O17": -1.11, "C18": 0.84, "O19": -1.11}, "work_function_eV": {"the_layer_alone": 3.48, "with_it": 3.92}, "wavenumbers_cm-1": "41 42 59 68 74 84 92 96 111 129 161 164 169 201 213 228 241 249 398 401 408 416 429 506 538 554 557 569 643 657 775 914 921 996 1003 1005 1014 1183 1248 1339 1344 1387 1409 1421 1425 1439 1505 1531 1770 1794 2922 2938 2997 2998 3020 3048 3100", "to_the_nearest_spectators_Å": ["O15–H(l) 1.90", "O7–H(l) 1.96", "C10–H(l) 2.46"], "structure_Å": "Rh1 0.00 0.00 2.38; C2 -3.10 -3.01 3.36; H3 -2.49 -3.79 2.88; H4 -4.12 -3.02 2.94; H5 -3.16 -3.25 4.43; C6 -2.44 -1.66 3.18; O7 -1.18 -1.67 2.96; C8 -3.26 -0.51 3.29; H9 -4.32 -0.68 3.45; C10 -2.81 0.82 3.26; C11 -3.82 1.93 3.42; H12 -4.79 1.58 3.80; H13 -3.99 2.40 2.43; H14 -3.42 2.71 4.09; O15 -1.60 1.21 3.07; C16 1.59 -1.09 2.08; O17 2.54 -1.47 2.68; C18 1.11 1.57 2.05; O19 1.84 2.32 2.61; Rh(s) 0.45 1.46 0.15; Rh(s) 0.97 -1.23 0.17; H(l) -1.45 2.44 1.63; H(l) -0.52 -2.88 1.56; H(l) -3.34 0.39 0.90"}, "notes": ["Rh(acac)(CO)2* is bound differently on the clean face (Rh to 5 Rh; C to 1 Rh (×4); O to 1 Rh), so the two faces' values are of unlike states."], "doubts": ["Some of these results are doubtful; see the notes after them."], "notes_on_the_results": {"doubts": ["In rev-vdW-DF2 1 of 4 starts of Rh(acac)(CO)2* on the clean face didn't stay as they were. The lowest of those became Rh(CO)2* + acac*, 0.12 eV above the given state, which may be short-lived."]}, "run_times": ["a search for a fragment's layers with the learned potential PET-MAD (200 atoms): 6,459 s on 16 vCPUs (Intel Xeon).", "anneals by molecular dynamics, and relaxations with a learned potential, and not DFT (148 atoms): 104 s on one shared H100.", "relaxations with a learned potential, and not DFT, 2 runs (148 to 167 atoms): 1 to 4 s each on one shared H100.", "rev-vdW-DF2 relaxation of a slab in our DFT code, 9 runs (148 to 167 atoms): 178 to 2,074 s each on 16 vCPUs (AMD EPYC, Intel Xeon).", "rev-vdW-DF2 single point on a slab in our DFT code, with a search for lower electronic states, 5 runs (148 to 167 atoms): 104 to 1,113 s each on 16 vCPUs (AMD EPYC, Intel Xeon).", "a search for a fragment's poses with the learned potential PET-MAD (139 atoms): 3,002 s on 16 vCPUs (Intel Xeon).", "a search for a fragment's poses among spectators with the learned potential PET-MAD (167 atoms): 2,249 s on 16 vCPUs (Intel Xeon).", "r²SCAN+rVV10 single point on a slab in our DFT code, with a search for lower electronic states, 3 runs (148 to 167 atoms): 378 to 1,167 s each on 16 vCPUs (Intel Xeon).", "optB88-vdW single point on a slab in our DFT code, with a search for lower electronic states, 3 runs (148 to 167 atoms): 121 to 264 s each on 16 vCPUs (AMD EPYC, Intel Xeon).", "RPBE single point on a slab in our DFT code, with a search for lower electronic states, 3 runs (148 to 167 atoms): 76 to 94 s each on 16 vCPUs (AMD EPYC).", "rev-vdW-DF2 force constants of an adsorbate by finite differences in our DFT code, 4 runs (167 atoms): 1,699 to 6,682 s each on 16 vCPUs (AMD EPYC, Intel Xeon).", "rev-vdW-DF2 relaxation with a molecule's height held in our DFT code, with the learned potential PET-MAD choosing the steps (167 atoms): 1,106 s on 16 vCPUs (AMD EPYC)."]}